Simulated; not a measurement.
{"formula": "Mn2Fe(PO4)3", "space_group": "C2/c", "property": "phonon spectrum", "method": {"name": "harmonic phonons by finite displacements in r²SCAN+U", "program": "The DFT code for the forces and phonopy 4.13 for the interpolation, with our own scripts for the force constants and sums", "known_error": "In our tests of r²SCAN on magnetic insulators, mostly with a U, the highest optical frequency at Γ, without any longitudinal shift, was typically 1% from the measured one and at worst 35% (17 crystals), and the entropy, which lacks the spins' part, up to 22% too low (4)."}, "notes": ["The force constants are from frozen waves at 6 distinct wavevectors, on a superlattice that is at least 16 Å across.", "Its magnetic state has less symmetry than its space group, as has any distortion that comes with it, which can split modes, and where it makes two kinds of one named point, the softer is listed.", "The LO–TO splitting is from Born charges and ε∞ found by perturbation theory with PBEsol+U, on the crystal as relaxed in PBEsol+U, with a U of 3.5 eV on Fe and 3.9 eV on Mn, so the longitudinal modes and the highest frequency are less sure than the rest.", "The optical frequencies at Γ are without the shift of the longitudinal modes.", "The sums over the modes are given whether or not the crystal survives to each temperature, and leave out anharmonicity, thermal expansion and the spins' part.", "The forces are those of its calculated ferrimagnetic order at 0 K.", "An instability between the calculated wavevectors could be missed, as could a weak one to a uniform strain.", "The Debye temperature is that of a Debye spectrum with the same mean frequency, and can lie far from the usual one, which rests on the sound waves.", "The dispersion's lines are in the reciprocal axes of the conventional cell, and run from Γ up to the wave that doubles the primitive cell. A point with * is interpolated, which is least sure for the lowest branches, and can make a real mode imaginary. At ζ = 0 the longitudinal modes have their shift for that direction. Only the lowest and the highest modes are listed, and … stands for the rest.", "Wavevectors q are in the reciprocal axes of the conventional cell.", "The remaining notes are on the crystal's structure and ground state.", "In our tests on oxides, the gap in r²SCAN with a U missed measured ones by 0.5 eV on average, and was about as often too wide as too narrow.", "r²SCAN+U can choose the wrong magnetic order, or give one to a crystal that really has none.", "With a U, an order of the d orbitals can distort a crystal far more than it really does."], "caution": "Some of these results are doubtful; see the notes after them.", "structure": {"cell": {"a": 14.088, "b": 8.511, "c": 8.644, "beta": 124.43}, "sites": [["Mn", "8f", 0.1054, 0.2452, 0.1446], ["Fe", "4c", 0.25, 0.25, 0], ["P", "4e", 0, 0.5367, 0.25], ["P", "8f", 0.1509, 0.1001, 0.5502], ["O", "8f", 0.0365, 0.145, 0.5158], ["O", "8f", 0.0468, 0.4357, 0.1632], ["O", "8f", 0.1001, 0.3543, 0.8938], ["O", "8f", 0.1658, 0.1481, 0.3992], ["O", "8f", 0.1707, 0.0835, 0.0675], ["O", "8f", 0.24, 0.1677, 0.7512]], "relaxed_in": "r²SCAN+U (U = 1.7 eV on Mn and 2.5 eV on Fe)", "starting_structure": "a calculated one from the Alexandria database"}, "values": {"has_imaginary_modes": false, "highest_frequency_cm-1": 1272, "optical_frequencies_at_gamma_cm-1": [73, 76, 78, 83, 94, 103, 106, 113, 132, 138, 139, 147, 151, 170, 174, 174, 176, 177, 179, 180, 193, 199, 206, 209, 213, 213, 214, 228, 235, 251, 253, 255, 257, 263, 275, 275, 285, 285, 286, 287, 315, 326, 329, 333, 344, 344, 344, 357, 365, 382, 384, 397, 408, 408, 424, 431, 434, 442, 455, 468, 475, 486, 496, 522, 523, 525, 533, 533, 535, 537, 545, 551, 554, 562, 562, 603, 631, 636, 644, 658, 676, 845, 855, 887, 889, 915, 919, 934, 942, 947, 997, 1014, 1041, 1057, 1066, 1070, 1071, 1094, 1104, 1121, 1137, 1174, 1178, 1207, 1210], "highest_longitudinal_frequency_at_gamma_cm-1": 1272, "frequencies_at_zone_boundary_cm-1": {"q = (1/2, 1/2, 0)": [50, 61, 75, 77, 83, 87, 94, 94, 100, 104, 121, 129, 141, 144, 151, 153, 157, 159, 161, 172, 172, 175, 189, 189, 200, 207, 210, 212, 219, 230, 232, 241, 243, 252, 254, 265, 268, 272, 274, 274, 294, 298, 303, 308, 318, 320, 338, 340, 343, 355, 366, 368, 376, 380, 400, 404, 412, 426, 434, 437, 445, 461, 476, 482, 484, 485, 520, 523, 529, 533, 536, 537, 543, 547, 551, 555, 560, 563, 612, 631, 644, 650, 658, 660, 867, 875, 878, 878, 918, 920, 944, 968, 974, 976, 1018, 1023, 1060, 1068, 1071, 1083, 1107, 1116, 1142, 1154, 1173, 1180, 1215, 1220], "q = (0, 0, 1/2)": [56, 56, 78, 78, 86, 87, 98, 98, 102, 102, 128, 128, 132, 132, 150, 150, 155, 155, 166, 166, 189, 189, 195, 195, 198, 198, 200, 200, 216, 216, 228, 228, 260, 260, 267, 267, 274, 274, 281, 281, 292, 292, 302, 302, 319, 319, 338, 338, 347, 347, 353, 353, 390, 390, 412, 412, 425, 425, 438, 438, 452, 452, 461, 461, 490, 490, 522, 522, 530, 530, 538, 538, 540, 540, 550, 550, 562, 562, 620, 620, 645, 645, 664, 664, 850, 850, 904, 904, 918, 918, 945, 945, 986, 987, 1022, 1022, 1060, 1060, 1082, 1082, 1105, 1105, 1131, 1131, 1179, 1179, 1220, 1220], "q = (1, 0, 1/2)": [60, 61, 75, 75, 88, 88, 93, 93, 114, 114, 122, 122, 147, 147, 155, 155, 162, 162, 165, 165, 182, 182, 186, 186, 200, 200, 206, 206, 228, 228, 240, 240, 250, 250, 260, 260, 262, 262, 274, 274, 290, 290, 295, 295, 316, 316, 333, 333, 351, 351, 367, 367, 404, 404, 407, 407, 422, 422, 432, 432, 447, 447, 466, 466, 490, 490, 527, 527, 532, 532, 536, 536, 549, 549, 553, 553, 563, 563, 624, 624, 646, 646, 663, 663, 849, 850, 892, 892, 921, 921, 940, 940, 965, 965, 1024, 1024, 1062, 1062, 1069, 1069, 1108, 1108, 1137, 1137, 1176, 1176, 1241, 1241], "q = (1, 0, 0)": [69, 72, 83, 84, 88, 88, 88, 100, 111, 114, 115, 125, 126, 140, 141, 146, 156, 159, 160, 164, 165, 176, 184, 185, 198, 202, 217, 220, 226, 235, 238, 240, 244, 252, 263, 268, 273, 278, 279, 282, 286, 292, 293, 296, 306, 309, 346, 354, 356, 362, 372, 376, 376, 383, 400, 404, 406, 421, 423, 427, 450, 456, 458, 482, 484, 496, 515, 528, 535, 537, 537, 540, 543, 543, 553, 555, 556, 579, 611, 630, 643, 648, 658, 659, 850, 852, 901, 906, 908, 929, 932, 963, 966, 987, 1007, 1024, 1063, 1064, 1070, 1073, 1101, 1107, 1150, 1158, 1169, 1185, 1222, 1233], "q = (1/2, 1/2, 1/2)": [69, 70, 72, 74, 86, 87, 92, 99, 104, 114, 117, 125, 128, 135, 141, 143, 145, 154, 167, 172, 184, 189, 192, 195, 202, 203, 205, 209, 223, 224, 228, 245, 247, 250, 262, 263, 268, 276, 279, 286, 289, 295, 305, 314, 314, 325, 333, 335, 339, 357, 368, 370, 378, 389, 401, 408, 414, 418, 421, 446, 448, 450, 471, 473, 485, 489, 515, 521, 524, 533, 535, 545, 548, 548, 551, 557, 561, 568, 623, 625, 642, 647, 657, 661, 867, 872, 881, 882, 908, 923, 948, 953, 966, 992, 1014, 1022, 1060, 1069, 1069, 1080, 1108, 1109, 1128, 1139, 1178, 1181, 1208, 1247]}, "dispersion_cm-1": {"(ζ, 0, 0)": {"ζ = 0": [0, 0, 0, 73, 76, 78, 83, 94, 103, 106, 114, 132, 138, 139, 148, 151, 170, "…", 1142, 1174, 1178, 1207, 1238], "ζ = 1/2*": [59, 59, 70, 79, 80, 82, 89, 102, 105, 114, 115, 128, 129, 140, 144, "…", 1152, 1172, 1180, 1215, 1234], "ζ = 1": [69, 72, 83, 84, 88, 88, 88, 100, 111, 114, 115, 125, 126, 140, 141, "…", 1158, 1169, 1185, 1222, 1233]}, "(0, ζ, 0)": {"ζ = 0": [0, 0, 0, 73, 76, 78, 87, 94, 106, 107, 113, 132, 139, 139, 147, 151, 170, "…", 1152, 1174, 1178, 1207, 1210], "ζ = 1/2*": [48, 63, 66, 78, 80, 87, 92, 92, 100, 114, 122, 128, 137, 139, 142, "…", 1153, 1172, 1181, 1214, 1219], "ζ = 1": [69, 72, 83, 84, 88, 88, 88, 100, 111, 114, 115, 125, 126, 140, 141, "…", 1158, 1169, 1185, 1222, 1233]}, "(0, 0, ζ)": {"ζ = 0": [0, 0, 0, 73, 76, 79, 83, 94, 103, 106, 127, 138, 138, 139, 147, 151, 170, "…", 1137, 1174, 1178, 1207, 1228], "ζ = 1/4*": [34, 44, 69, 79, 82, 85, 88, 92, 109, 114, 115, 128, 129, 137, 147, "…", 1136, 1176, 1180, 1211, 1227], "ζ = 1/2": [56, 56, 78, 78, 86, 87, 98, 98, 102, 102, 128, 128, 132, 132, 150, 150, 155, 155, 166, 166, 189, 189, 195, 195, 198, 198, 200, 200, "…", 1105, 1105, 1131, 1131, 1179, 1179, 1220, 1220]}}, "density_of_states": {"bin_width_cm-1": 100, "percent_of_modes": [7, 16, 16, 11, 11, 11, 6, 0, 3, 6, 6, 5, 2]}, "mean_frequency_cm-1": 483, "mean_frequency_by_element_cm-1": {"Mn": 285, "Fe": 198, "P": 635, "O": 501}, "debye_temperature_of_the_mean_frequency_K": 926, "widest_gap_cm-1": 169, "branch_groups": [{"branches": 66, "range_cm-1": [0, 499], "kinetic_energy_percent": {"O": 66, "Mn": 17}}, {"branches": 12, "range_cm-1": [514, 579], "kinetic_energy_percent": {"O": 58, "P": 35}}, {"branches": 6, "range_cm-1": [603, 676], "kinetic_energy_percent": {"O": 65, "P": 27}}, {"branches": 12, "range_cm-1": [845, 1041], "kinetic_energy_percent": {"O": 73, "P": 26}}, {"branches": 8, "range_cm-1": [1057, 1158], "kinetic_energy_percent": {"O": 75, "P": 24}}, {"branches": 2, "range_cm-1": [1169, 1185], "kinetic_energy_percent": {"O": 62, "P": 38}}, {"branches": 2, "range_cm-1": [1207, 1272], "kinetic_energy_percent": {"O": 62, "P": 38}}], "zero_point_energy_meV_per_atom": 89.7, "vibrational_free_energy_meV_per_atom": {"50 K": 90, "100 K": 88, "200 K": 81, "298 K": 67, "600 K": -8, "1000 K": -158}, "vibrational_entropy_J_per_K_mol_atoms": {"50 K": 1.1, "100 K": 4.1, "200 K": 10.7, "298 K": 16.5, "600 K": 30.0, "1000 K": 41.6}, "isochoric_heat_capacity_J_per_K_mol_atoms": {"50 K": 2.4, "100 K": 6.6, "200 K": 12.7, "298 K": 16.4, "600 K": 21.6, "1000 K": 23.6}, "isochoric_specific_heat_at_298_K_J_per_g_K": 0.657, "mean_on_site_force_constant_N_per_m": {"Mn": 340, "Fe": 179, "P": 962, "O": 343}, "rms_displacement_along_one_axis_at_298_K_Å": {"Mn": 0.071, "Fe": 0.092, "P": 0.07, "O": 0.106}, "rms_displacement_along_one_axis_at_0_K_Å": {"Mn": 0.039, "Fe": 0.046, "P": 0.04, "O": 0.061}, "rms_displacement_by_axis_at_298_K_Å": {"Mn": {"a": 0.065, "b": 0.072, "c": 0.074}, "Fe": {"a": 0.066, "b": 0.092, "c": 0.102}, "P": {"a": 0.075, "b": 0.064, "c": 0.077}, "O": {"a": 0.107, "b": 0.104, "c": 0.108}}}, "ground_state": {"method": "r²SCAN+U", "program": "dft", "energy_above_hull_meV_per_atom": 76, "magnetic_order": "ferrimagnetic", "kind_of_order_is_decided_in_this_method": false}, "notes_on_the_results": {"notes": ["The zone's boundary is listed only where a wave doubles the cell. The softest mode there has 72% of its kinetic energy on O and 15% on Mn. O moves furthest.", "Its d or f orbitals are ordered, and how its modes split depends on which of their states the search found.", "The remaining notes are on the crystal's structure and ground state.", "The crystal's relaxation began in space group R-3c with 36 atoms in the primitive cell, and didn't keep that symmetry.", "Another structure of this formula, one from the Materials Project in space group Pm, lies 63 meV per atom below the crystal.", "The magnetic order is undecided, since the lowest states are too close to rank with confidence.", "The gap depends on the order: in r²SCAN+U and on the same k-points, another state, with opposed spins and no net moment, has a gap that is 0.19 eV wider."]}, "run_times": {"this_property": ["r²SCAN+U single point, 493 runs (spin-polarised): from 56 s (36 atoms, 128 k-points) to 14 min (72 atoms, 64 k-points) on 16 vCPUs, summing to 31 h.", "PBEsol+U single point, 2 runs (36 atoms, 24 k-points, spin-polarised): 71 to 78 s each on 4 vCPUs (Intel Xeon).", "PBEsol+U single point (36 atoms, 128 k-points, spin-polarised): 73 s on 16 vCPUs (Intel Xeon).", "PBEsol+U search for the lowest filling of the orbitals (36 atoms, 9 k-points, spin-polarised, light settings): 71 s on 4 vCPUs (Intel Xeon).", "PBEsol+U relaxation, 2 runs (36 atoms, spin-polarised): 52 s (48 k-points, 12 steps) and 2.2 min (105 k-points, 2 steps) on 16 vCPUs.", "PBEsol+U single point with band energies, 2 runs (36 atoms, 105 k-points, spin-polarised): 63 s (bands at 5 k-points) and 80 s (bands at 105 k-points) on 16 vCPUs.", "PBEsol+U DFPT permittivity and Born charges with their ground state (36 atoms, 60 k-points, further k-points of its own for the field's response, spin-polarised): 6.1 min on 16 vCPUs (Intel Xeon).", "phonopy, phonon spectrum and thermal properties from given force constants (36 atoms): 75 s on 4 vCPUs (Intel Xeon).", "phonopy, phonon density of states from given force constants (36 atoms): 31 s on 4 vCPUs (Intel Xeon).", "phonopy, phonon dispersion from given force constants (36 atoms): 2 s on 4 vCPUs (AMD EPYC).", "Together these used 507 vCPU-hours."]}}